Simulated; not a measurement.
{"material": "YIn₃ on AlGaN₂(000-1)", "family": "contacts to nitride semiconductors", "design": {"semiconductor": "AlGaN2", "face": "(000-1)", "contact": "YIn3"}, "name": "YIn₃ on AlGaN₂(000-1)", "semiconductor": "AlGaN2", "semiconductor_face": "(000-1)", "contact": "YIn3", "contact_structure": "relaxed from COD 1539399", "contact_space_group": "Pm-3m", "spin": "none, so any magnetic order is left out", "terminating_element": null, "segregated_element": null, "method": "Periodic cells of alternating semiconductor and contact, each with two interfaces and its own orientation of the contact, which takes the strain. The learned potential PET-MAD chose each cell's endings and arrangement. Our DFT code then relaxed all but the semiconductor's middle in r²SCAN (PAW, 480 eV). A barrier joins r²SCAN's Fermi level to the bulk's HSE06 band edges through the electrostatic potential in that middle, with spin–orbit coupling in the valence edge. It is the named face's, and the interface energy is the mean of that face's and the opposite one's. The interface energy is against the bulk semiconductor and the strained contact, whose strain energy is the learned potential's, at the chemical potentials given, which are in the middle of any range that is left free, and against the pure element for any added atoms. That with no reservoir has each cell at the potentials that favour it least, of those that the two crystals allow with the difference between the two mixed elements held as given. A relaxation has settled once its forces are under 0.12 eV/Å and the next step promises under 0.03 eV, or once they are under 0.35 eV/Å and two steps have gained under 0.03 eV.", "check_against_measurements": {"summary": "This method failed its comparison with measurements on such contacts. Against published electron barriers of 13 contacts on GaN and AlN, it was 1.16 eV off (root mean square), though studies of n-type and p-type layers differ by more than that among themselves. Within one study, the difference between two contacts was 1.00 eV off, which is worse than the 0.42 eV of predicting none. AlGaN₂, BN, most compounds and interface energies are unchecked. That comparison came before the search was made to favour stoichiometric faces, and a rerun of most of its cases was still worse than predicting none. The calculated gaps of GaN and AlN are 3.15 and 5.61 eV, against a measured 3.43 (Liu et al., MRS Proceedings) and 6.02 (Physical Review B 82, 075208, 2010). So these values are this method's, and aren't known to be a real contact's.", "properties": {}}, "notes": ["with one cell, the barrier is that of the arrangement found, and another search could give a different one", "across this face the ordered alloy is a stack of pure planes, and each face is tried with only three of its four endings, so which parent compound's layer the contact meets, and a surplus of up to a plane, needn't be a preference", "on this polar face the barrier is rough, as the potential's slope in the semiconductor's middle is followed in a straight line to the face", "every interface is clean and at 0 K; the search lets the outer 3 to 4 Å of each crystal mix, which for a reactive metal can take up most or all of the contact, as that may be only 11 Å thick", "the search is short and can miss the lowest arrangement, and the barriers have no image lowering or band bending", "the k-mesh is shifted to leave out the zone's centre, so states at a band's very edge aren't sampled; a negative barrier means that the Fermi level lies in the band, and its size is rough", "VASP supplied the band edges' small steps from the k-mesh to the true extrema, and the spin–orbit shift", "the two mixed elements' chemical potentials differ as the energies of formation of AlN and GaN do, or as nearly as the contact allows", "in choosing the cells, any more or less N than a stoichiometric face has was priced at whichever end of the semiconductor's range of chemical potentials favours it least", "AlGaN₂ is an ordered crystal, which stands for the alloy with equal parts", "the search could add or remove outer atoms, so the element that meets the contact needn't be the one that usually ends this face"], "electron_barrier_eV": 0.8, "hole_barrier_eV": 3.38, "hse06_band_gap_eV": 4.18, "interface_energy_J_per_m2": 1.04, "interface_energy_with_no_reservoir_J_per_m2": 1.61, "values_are": "means over the cells", "cells_without_a_result": 0, "barrier_standard_error_eV": 0.27, "barrier_standard_error_is": "from the 0.27 eV by which such a contact's cells usually scatter", "chemical_potentials_against_the_elements_eV": {"Al": -2.6, "Ga": -0.65, "N": -0.65, "Y": -1.08, "In": -0.36}, "cells": [{"contact_face": "(111)", "contact_strains_percent": [-3.6, -3.6], "area_angstrom2": 34.3, "formula": "Al16Ga16In16N33Y7", "electron_barrier_eV": 0.8, "hole_barrier_eV": 3.38, "interface_energy_J_per_m2": 1.04, "rough_electron_barrier_at_the_opposite_face_eV": 1.62, "k_mesh": [6, 6, 1], "largest_force_eV_per_angstrom": 0.085, "relaxation_settled": true, "thickest_mixed_layer_angstrom": 0.0, "contact_atoms": 23, "contact_atoms_over_3.6_angstrom_from_the_semiconductors": 16, "structure_from_the_learned_potential": {"lattice_angstrom": [[6.291, 0.0, 0.0], [3.145, 5.448, 0.0], [-1.872, -0.872, 37.127]], "species": ["In", "In", "In", "Y", "Y", "In", "In", "In", "N", "Ga", "N", "N", "N", "N", "Ga", "Ga", "Ga", "Al", "Al", "Al", "Al", "N", "N", "N", "N", "Ga", "Ga", "Ga", "Ga", "N", "N", "N", "N", "Al", "Al", "Al", "Al", "N", "N", "N", "N", "Ga", "Ga", "Ga", "Ga", "N", "N", "N", "N", "Al", "Al", "Al", "Al", "N", "N", "N", "N", "Ga", "Ga", "Ga", "Ga", "N", "N", "N", "N", "Al", "Al", "Al", "Al", "N", "N", "N", "N", "In", "Y", "Y", "Y", "In", "In", "In", "In", "In", "Y", "In", "In", "In", "Y", "In"], "cartesian_positions_angstrom": [[3.281, 3.58, -13.527], [4.9, 0.945, -13.764], [1.726, 0.982, -13.659], [6.421, 3.704, -13.513], [0.159, 0.164, -11.06], [4.903, 2.918, -10.545], [7.954, 3.049, -10.586], [6.557, 5.67, -10.785], [1.677, 1.027, -9.81], [1.606, 0.927, -7.924], [4.7, 2.71, -7.269], [0.012, 0.008, -7.319], [3.159, -0.016, -7.287], [1.574, 2.74, -7.267], [4.72, 0.901, -7.947], [3.148, 3.639, -7.946], [6.278, 3.617, -7.948], [0.004, 0.002, -5.384], [7.864, 2.729, -5.365], [6.296, 5.443, -5.373], [4.714, 2.72, -5.36], [4.722, 0.903, -4.823], [6.286, 3.629, -4.818], [1.575, 0.907, -4.829], [3.146, 3.637, -4.821], [4.718, 0.908, -2.846], [6.291, 3.632, -2.846], [1.573, 0.908, -2.846], [3.145, 3.632, -2.846], [0.0, 0.0, -2.178], [7.864, 2.724, -2.178], [6.291, 5.448, -2.178], [4.718, 2.724, -2.178], [0.0, 0.0, -0.286], [7.864, 2.724, -0.286], [6.291, 5.448, -0.286], [4.718, 2.724, -0.286], [4.718, 0.908, 0.286], [6.291, 3.632, 0.286], [1.573, 0.908, 0.286], [3.145, 3.632, 0.286], [4.718, 0.908, 2.252], [6.291, 3.632, 2.252], [1.573, 0.908, 2.252], [3.145, 3.632, 2.252], [0.0, 0.0, 2.919], [7.864, 2.724, 2.919], [6.291, 5.448, 2.919], [4.718, 2.724, 2.919], [0.001, -0.001, 4.802], [7.866, 2.725, 4.802], [6.292, 5.449, 4.802], [4.718, 2.725, 4.803], [4.718, 0.908, 5.394], [6.292, 3.632, 5.394], [1.573, 0.908, 5.394], [3.145, 3.632, 5.402], [1.566, 0.914, 7.336], [6.293, 3.627, 7.335], [4.725, 0.912, 7.335], [3.144, 3.634, 7.35], [3.145, 0.002, 8.02], [6.291, 0.009, 8.039], [7.857, 2.721, 8.04], [4.724, 2.722, 8.028], [3.145, 0.004, 9.865], [6.293, -0.026, 9.911], [7.89, 2.74, 9.913], [4.693, 2.742, 9.892], [3.143, 3.636, 10.443], [1.57, 0.911, 10.636], [6.29, 3.632, 10.623], [4.721, 0.913, 10.621], [3.336, 3.525, 12.681], [6.256, 1.834, 12.231], [6.313, 5.43, 12.666], [4.502, 2.843, 15.426], [7.583, 2.952, 14.934], [5.947, 0.124, 14.932], [2.697, 0.248, 15.678], [4.566, 4.545, 18.182], [3.038, 1.935, 18.155], [7.732, 4.616, 18.01], [6.26, 1.829, 17.903], [4.551, 1.07, 20.729], [6.098, 3.719, 20.759], [7.685, 1.016, 20.761], [9.184, 3.774, 20.898]]}, "structure_relaxed_in_r2scan": {"lattice_angstrom": [[6.291, 0.0, 0.0], [3.145, 5.448, 0.0], [-1.907, -1.073, 37.248]], "species": ["In", "In", "In", "Y", "Y", "In", "In", "In", "N", "Ga", "N", "N", "N", "N", "Ga", "Ga", "Ga", "Al", "Al", "Al", "Al", "N", "N", "N", "N", "Ga", "Ga", "Ga", "Ga", "N", "N", "N", "N", "Al", "Al", "Al", "Al", "N", "N", "N", "N", "Ga", "Ga", "Ga", "Ga", "N", "N", "N", "N", "Al", "Al", "Al", "Al", "N", "N", "N", "N", "Ga", "Ga", "Ga", "Ga", "N", "N", "N", "N", "Al", "Al", "Al", "Al", "N", "N", "N", "N", "In", "Y", "Y", "Y", "In", "In", "In", "In", "In", "Y", "In", "In", "In", "Y", "In"], "cartesian_positions_angstrom": [[3.366, 3.736, -13.68], [4.952, 1.082, -13.786], [1.798, 1.093, -13.739], [6.519, 3.822, -13.493], [0.231, 0.187, -11.128], [4.988, 2.968, -10.564], [8.017, 3.079, -10.552], [6.624, 5.725, -10.777], [1.704, 1.03, -9.81], [1.604, 0.921, -7.925], [4.69, 2.706, -7.272], [0.006, 0.006, -7.302], [3.154, -0.027, -7.275], [1.561, 2.733, -7.254], [4.711, 0.894, -7.969], [3.13, 3.636, -7.955], [6.273, 3.611, -8.029], [-0.004, -0.003, -5.388], [7.855, 2.725, -5.375], [6.291, 5.434, -5.385], [4.708, 2.716, -5.378], [4.716, 0.9, -4.807], [6.28, 3.624, -4.8], [1.571, 0.902, -4.81], [3.14, 3.633, -4.805], [4.718, 0.908, -2.846], [6.291, 3.632, -2.846], [1.573, 0.908, -2.846], [3.145, 3.632, -2.846], [0.0, 0.0, -2.178], [7.864, 2.724, -2.178], [6.291, 5.448, -2.178], [4.718, 2.724, -2.178], [0.0, 0.0, -0.286], [7.864, 2.724, -0.286], [6.291, 5.448, -0.286], [4.718, 2.724, -0.286], [4.718, 0.908, 0.286], [6.291, 3.632, 0.286], [1.573, 0.908, 0.286], [3.145, 3.632, 0.286], [4.718, 0.908, 2.252], [6.291, 3.632, 2.252], [1.573, 0.908, 2.252], [3.145, 3.632, 2.252], [0.0, 0.0, 2.919], [7.864, 2.724, 2.919], [6.291, 5.448, 2.919], [4.718, 2.724, 2.919], [-0.003, 0.004, 4.807], [7.862, 2.73, 4.808], [6.288, 5.453, 4.808], [4.714, 2.73, 4.808], [4.716, 0.913, 5.387], [6.288, 3.637, 5.387], [1.569, 0.914, 5.387], [3.142, 3.638, 5.395], [1.559, 0.924, 7.34], [6.286, 3.635, 7.34], [4.72, 0.922, 7.341], [3.137, 3.645, 7.357], [3.138, 0.012, 7.996], [6.286, 0.019, 8.021], [7.852, 2.731, 8.02], [4.716, 2.733, 8.01], [3.136, 0.015, 9.855], [6.282, -0.012, 9.92], [7.88, 2.755, 9.917], [4.681, 2.756, 9.898], [3.135, 3.65, 10.424], [1.563, 0.926, 10.601], [6.28, 3.648, 10.577], [4.708, 0.926, 10.58], [3.308, 3.554, 12.686], [6.243, 1.863, 12.254], [6.285, 5.488, 12.639], [4.498, 2.836, 15.48], [7.573, 2.962, 14.923], [5.971, 0.142, 14.917], [2.73, 0.226, 15.653], [4.643, 4.505, 18.208], [3.09, 1.843, 18.193], [7.803, 4.535, 17.989], [6.279, 1.779, 17.963], [4.606, 0.974, 20.805], [6.161, 3.633, 20.821], [7.744, 0.927, 20.805], [9.259, 3.687, 20.92]]}}], "notes_on_the_results": {"notes": ["the search could add or remove atoms at the chemical potentials given, as if from a reservoir, and the interface energy includes what that gained; had the two crystals been their only source, with pure elements left over or the alloy's proportions shifted, the same cells would give 1.61 J/m², or less if those elements reacted in turn"]}, "run_times": ["structure search with the learned potential PET-MAD, 2 runs (87 to 88 atoms): 333 to 434 s each on 16 vCPUs (AMD EPYC).", "r²SCAN relaxation in our DFT code (88 atoms): 398 s on 16 vCPUs (Intel Xeon).", "r²SCAN single point in our DFT code (88 atoms): 494 s on 16 vCPUs (Intel Xeon)."]}